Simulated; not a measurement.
{"series": "Exchange of hydroxide, oxide or water for C₂H₆O₂, to give W(VI) with 1 × ethylene glycol, at a net charge of q", "what_changes": "the net charge q, by protons", "about": "These values are gathered from the members' own records, and the series may have further members that aren't given here. A pair of members is compared in the methods that have both. The methods disagree on it if two put it in opposite orders, each by more than any stated margin, and it's otherwise too close to tell if one is within that margin. Signs are counted likewise. A percentage is null where the mean size is within the margin. Agreement between methods doesn't show that they're right.", "quantities": [{"quantity": "log₁₀ K of exchange, with 12 outer waters", "methods_and_checks": ["Single points in def2-TZVPD and SMD water, with any CCSD(T) in a local approximation (DLPNO) and near its basis limit, on B3LYP-D4's structures and vibrations of the lowest forms that a learned potential proposed, at 25 °C. Any CCSD(T) has ωB97M-V's outer waters. All methods share their arrangements, which scatter by about 6 kJ/mol a solute, so small differences between members may be chance. We found too few measured constants of this sort to check it. As a rough guide, this is the check of our binding constants. Against 553 binding constants that were measured, or follow from measured constants, ωB97M-V's values with 12 outer waters were 2.5 powers of ten off on average (50% of their mean size), with a mean error of +1.8.", "The local approximation can err more for a metal's oxo ions than for other species. On seven such reactions it was within 0.04 eV of canonical CCSD(T) for four, and off by 1.0, 2.2 and 2.3 powers of ten for the rest, the last being for HMnO₄'s pKa with no outer waters, which it puts at −2.0 against the canonical −4.3 (about 50% off)."], "members": [{"member": "q = 0", "note": "[WO₂(OH)₂(H₂O)₂] + C₂H₆O₂ ⇌ [WO₂(C₂H₅O₂)(OH)(H₂O)] + 2 H₂O.", "ωB97M-V": 5.3, "PBE0-D3(BJ)": 6.0, "r²SCAN-D4": 5.5, "CCSD(T)": 6.0}, {"member": "q = −1", "note": "[WO₃(OH)]⁻ + C₂H₆O₂ ⇌ [WO₂(C₂H₄O₂)(OH)(H₂O)]⁻.", "ωB97M-V": 4.2, "PBE0-D3(BJ)": 1.1, "r²SCAN-D4": 3.7, "CCSD(T)": 2.9}, {"member": "q = −2", "note": "[WO₄]²⁻ + C₂H₆O₂ ⇌ [WO₃(C₂H₄O₂)(H₂O)]²⁻.", "ωB97M-V": -1.2, "PBE0-D3(BJ)": -3.9, "r²SCAN-D4": -0.6, "CCSD(T)": -1.7}], "agreement": {"margin": 0.5, "all methods": {"on_each_member's_sign": {"agree": 3, "disagree": 0}, "on_each_pair's_order": {"agree": 3, "disagree": 0}}, "PBE0-D3(BJ) against ωB97M-V": {"on_each_member's_sign": {"agree": 3, "disagree": 0}, "on_each_pair's_order": {"agree": 3, "disagree": 0}, "mean_difference": -1.7, "mean_absolute_difference_as_percent_of_the_mean_size": 60.7, "mean_absolute_difference_in_changes_between_members_as_percent_of_their_mean_size": 58.5}, "r²SCAN-D4 against ωB97M-V": {"on_each_member's_sign": {"agree": 3, "disagree": 0}, "on_each_pair's_order": {"agree": 3, "disagree": 0}, "mean_difference": 0.1, "mean_absolute_difference_as_percent_of_the_mean_size": 12.1, "mean_absolute_difference_in_changes_between_members_as_percent_of_their_mean_size": 16.9}, "CCSD(T) against ωB97M-V": {"on_each_member's_sign": {"agree": 3, "disagree": 0}, "on_each_pair's_order": {"agree": 3, "disagree": 0}, "mean_difference": -0.367, "mean_absolute_difference_as_percent_of_the_mean_size": 23.4, "mean_absolute_difference_in_changes_between_members_as_percent_of_their_mean_size": 30.8}}}, {"quantity": "log₁₀ K of exchange, with no outer waters", "methods_and_checks": ["Single points in def2-TZVPD and SMD water, with any CCSD(T) in a local approximation (DLPNO) and near its basis limit, on B3LYP-D4's structures and vibrations of the lowest forms that a learned potential proposed, at 25 °C. Each species' form was chosen by ωB97M-V, allowing for outer waters, and so needn't be its lowest without them, or in another method. We found too few measured constants of this sort to check it. As a rough guide, this is the check of our binding constants. Against 553 binding constants that were measured, or follow from measured constants, ωB97M-V's values with no outer waters were 9.3 powers of ten off on average (185% of their mean size), with a mean error of +9.3.", "The local approximation can err more for a metal's oxo ions than for other species. On seven such reactions it was within 0.04 eV of canonical CCSD(T) for four, and off by 1.0, 2.2 and 2.3 powers of ten for the rest, the last being for HMnO₄'s pKa with no outer waters, which it puts at −2.0 against the canonical −4.3 (about 50% off)."], "members": [{"member": "q = 0", "note": "[WO₂(OH)₂(H₂O)₂] + C₂H₆O₂ ⇌ [WO₂(C₂H₅O₂)(OH)(H₂O)] + 2 H₂O.", "ωB97M-V": 3.2, "PBE0-D3(BJ)": 3.3, "r²SCAN-D4": 3.0, "LC-ωPBE-D3(BJ)": 3.8, "CCSD(T)": 3.9}, {"member": "q = −1", "note": "[WO₃(OH)]⁻ + C₂H₆O₂ ⇌ [WO₂(C₂H₄O₂)(OH)(H₂O)]⁻.", "ωB97M-V": -0.9, "PBE0-D3(BJ)": -2.2, "r²SCAN-D4": 0.1, "LC-ωPBE-D3(BJ)": -1.1, "CCSD(T)": -2.2}, {"member": "q = −2", "note": "[WO₄]²⁻ + C₂H₆O₂ ⇌ [WO₃(C₂H₄O₂)(H₂O)]²⁻.", "ωB97M-V": -6.4, "PBE0-D3(BJ)": -7.5, "r²SCAN-D4": -5.1, "LC-ωPBE-D3(BJ)": -6.8, "CCSD(T)": -6.9}], "agreement": {"margin": 0.5, "all methods": {"on_each_member's_sign": {"agree": 2, "disagree": 0, "too_close_to_tell": 1}, "on_each_pair's_order": {"agree": 3, "disagree": 0}}, "PBE0-D3(BJ) against ωB97M-V": {"on_each_member's_sign": {"agree": 3, "disagree": 0}, "on_each_pair's_order": {"agree": 3, "disagree": 0}, "mean_difference": -0.767, "mean_absolute_difference_as_percent_of_the_mean_size": 23.8, "mean_absolute_difference_in_changes_between_members_as_percent_of_their_mean_size": 14.6}, "r²SCAN-D4 against ωB97M-V": {"on_each_member's_sign": {"agree": 2, "disagree": 0, "too_close_to_tell": 1}, "on_each_pair's_order": {"agree": 3, "disagree": 0}, "mean_difference": 0.7, "mean_absolute_difference_as_percent_of_the_mean_size": 23.8, "mean_absolute_difference_in_changes_between_members_as_percent_of_their_mean_size": 15.6}, "LC-ωPBE-D3(BJ) against ωB97M-V": {"on_each_member's_sign": {"agree": 3, "disagree": 0}, "on_each_pair's_order": {"agree": 3, "disagree": 0}, "mean_difference": 0.0, "mean_absolute_difference_as_percent_of_the_mean_size": 11.4, "mean_absolute_difference_in_changes_between_members_as_percent_of_their_mean_size": 10.4}, "CCSD(T) against ωB97M-V": {"on_each_member's_sign": {"agree": 3, "disagree": 0}, "on_each_pair's_order": {"agree": 3, "disagree": 0}, "mean_difference": -0.367, "mean_absolute_difference_as_percent_of_the_mean_size": 23.8, "mean_absolute_difference_in_changes_between_members_as_percent_of_their_mean_size": 20.8}}}, {"quantity": "the product's shortest bond from the centre to that ligand, in Å", "methods_and_checks": ["B3LYP-D4 in C-PCM water, with no outer waters. Each species' form was chosen by ωB97M-V, allowing for outer waters, and so needn't be its lowest without them, or in another method."], "members": [{"member": "q = 0", "note": "In [WO₂(C₂H₅O₂)(OH)(H₂O)].", "B3LYP-D4": 1.936}, {"member": "q = −1", "note": "In [WO₂(C₂H₄O₂)(OH)(H₂O)]⁻.", "B3LYP-D4": 1.969}, {"member": "q = −2", "note": "In [WO₃(C₂H₄O₂)(H₂O)]²⁻.", "B3LYP-D4": 2.066}]}]}